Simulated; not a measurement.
{"formula": "LuNiC2", "space_group": "Amm2", "property": "the elastic constants, and the bulk, shear and Young's moduli, in HSE06+D3", "method": {"name": "small strains in HSE06, starting from the crystal as relaxed in HSE06+D3", "program": "dft", "run_in": "HSE06+D3", "as_run": ["The DFT code strained the relaxed crystal in HSE06+D3. Its stresses are corrected for a coarse k-mesh by runs of r²SCAN+rVV10. r²SCAN+rVV10 has next to no gap there, so a second coarse mesh checks that correction."], "by_quantity": ["bulk modulus: HSE06+D3, Hill's mean"], "in_general": "The crystal is relaxed in HSE06, with D3 dispersion if its ground state is in HSE06+D3 or has layers, chains or molecules, and strained slightly along each independent direction, in its magnetic order. Each cell's atoms are relaxed on a coarse k-mesh, and r²SCAN's change of stress on a fine one corrects for that, except in magnetic, correlated or nearly gapless insulators. The moduli are Hill's means at 0 K. The DFT code relaxes the crystal and each strained cell's atoms, and gives the stresses. Our own scripts combine them and fit the constants.", "caveats": ["Those differ slightly, which adds to the error of any difference between the runs, and can by itself fail a check."]}, "notes": ["The DFT code strained the relaxed crystal in HSE06+D3. Its stresses are corrected for a coarse k-mesh by runs of r²SCAN+rVV10. r²SCAN+rVV10 has next to no gap there, so a second coarse mesh checks that correction."], "values": {"bulk_modulus_in_HSE06+D3_in_GPa": 190, "shear_modulus_in_HSE06+D3_in_GPa": 125, "Young's_modulus_in_HSE06+D3_in_GPa": 307}, "structure": {"cell": {"a": 3.401, "b": 4.417, "c": 5.9}, "sites": [["Lu", "2a", 0, 0, 0], ["Ni", "2b", 0.5, 0, 0.3937], ["C", "4e", 0.5, 0.1542, 0.6996]], "relaxed_in": "HSE06+D3", "starting_structure": "a calculated one from the Materials Project"}, "notes_on_the_results": {"notes": ["Elastic constants in GPa (atoms relaxed under strains of about 2%, x along a and y in the plane of a and b): C₁₁ = 257, C₁₂ = 72.5, C₁₃ = 72.4, C₂₂ = 460, C₂₃ = 198, C₃₃ = 412, C₄₄ = 173, C₅₅ = 104, C₆₆ = 104.", "A polycrystal, by Hill's mean: bulk modulus 190 GPa, shear modulus 125 GPa, Young's modulus 307 GPa, Poisson's ratio 0.23.", "With 756 k-points on the coarse mesh in place of 729, the bulk and shear moduli are 189 and 125 GPa, and single strains' stiffnesses move by up to 1%.", "Held at HSE06+D3's lattice and not its own, and with its atoms relaxed, r²SCAN+rVV10 gives a bulk modulus of 199 GPa and a shear modulus of 120 GPa."], "on_the_method": {"caveats": ["With 756 k-points on the coarse mesh in place of 729, the bulk and shear moduli are 189 and 125 GPa, and single strains' stiffnesses move by up to 1%."]}}, "run_times": {"this_calculation": ["r²SCAN+rVV10 relaxation in a fixed cell for the elastic constants, 7 runs (4 atoms, 8,800 k-points): from 86 s to 7.4 min (both of those: 5 steps) on 16 vCPUs, summing to 29 min.", "HSE06+D3 relaxation in a fixed cell for the elastic constants, 6 runs (4 atoms, 9×9×9 k-mesh): from 3.8 min to 7.7 min (both of those: 5 steps) on 16 vCPUs, summing to 34 min.", "r²SCAN+rVV10 single point for the elastic constants, 12 runs (4 atoms): from 10 s (9×9×9 k-mesh) to 27 s (756 k-points) on 4 vCPUs, summing to 3.6 min.", "r²SCAN+rVV10 single point for the elastic constants, 6 runs (4 atoms, 8,800 k-points): 35 to 69 s each on 16 vCPUs, summing to 5.2 min.", "HSE06+D3 single point for the elastic constants, 6 runs (4 atoms, 756 k-points): 2.3 to 3.1 min each on 16 vCPUs, summing to 17 min.", "Together these used 23 vCPU-hours."]}}